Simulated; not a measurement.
{"formula": "Ag2SnTeSe2", "space_group": "Cmc2_1", "property": "surface energy and band edges", "of": {"face": "(0 1 0)", "termination": "2 Ag, with TeSe2 at 0.11 Å beneath it as cut"}, "method": {"name": "r²SCAN+rVV10 on a slab", "program": "dft"}, "notes": ["The cut breaks 4.3 Ag–Se (2.63 Å) and 2.2 Sn–Te (2.81 Å) bonds per nm², for the two new faces together.", "The slab is bare and stoichiometric. A learned potential (PET-OMat) chose its cut and starting positions, from which r²SCAN+rVV10 relaxed it.", "The values leave out spin–orbit coupling.", "The remaining notes are on the crystal's structure and ground state.", "The ground state's two gaps alone don't show whether spin–orbit coupling has inverted the bands.", "r²SCAN+rVV10 puts Cu's and Ag's filled d levels too high, so such a compound's gap is typically 0.6 to 1.1 eV too narrow, and can close."], "caution": "Some of these results are doubtful; see the notes after them.", "values": {"surface_energy_J_per_m2": null, "ionisation_energy_eV": null, "electron_affinity_eV": null}, "structure": {"cell": {"a": 12.781, "b": 7.557, "c": 7.246}, "sites": [["Ag", "8b", 0.1724, 0.1549, 0], ["Sn", "4a", 0, 0.3161, 0.4534], ["Te", "4a", 0, 0.3271, 0.8446], ["Se", "8b", 0.1682, 0.1672, 0.3611]], "relaxed_in": "r²SCAN+rVV10", "starting_structure": "a calculated one from the Alexandria database", "slab": {"atoms": 36, "thickness_A": 11.3, "surface_cell": {"a": 7.25, "b": 12.78, "gamma": 90.0}}}, "ground_state": {"method": "r²SCAN+rVV10", "program": "dft", "energy_above_hull_meV_per_atom": 61, "magnetic_order": "none"}, "notes_on_the_results": {"notes": ["More than 3.5 Å below the face, neighbouring atoms move 0.5 Å against each other as the slab relaxes, so it may no longer be a piece of this crystal. So its figures are unreliable, and none is given as a value."], "on_the_method": {"known_error": "None applies, since it gives no value."}}, "run_times": {"this_property": ["The learned potential PET-OMat, first guess at the structure, which DFT may not use (12 atoms): 7 s on 4 vCPUs (AMD EPYC).", "The learned potential PET-OMat, screening and relaxations of candidate slabs, 4 runs (at most 128 atoms): from 62 s (1 face) to 3.9 min (12 faces) on 16 vCPUs, summing to 7.4 min.", "r²SCAN+rVV10 relaxation in a fixed cell, 6 runs (12 k-points, cell with vacuum): from 36 s (24 atoms, 7 steps) to 71 s (36 atoms, 8 steps) on 16 vCPUs (AMD EPYC), summing to 5.0 min.", "r²SCAN+rVV10 single point, 12 runs: from 14 s (24 atoms, 9 k-points, cell with vacuum) to 2.3 min (36 atoms, 64 k-points, cell with vacuum) on 16 vCPUs (AMD EPYC), summing to 8.4 min.", "r²SCAN+rVV10 single point, 3 runs: from 27 s (24 atoms, 9 k-points, cell with vacuum) to 42 s (12 atoms, 80 k-points) on 4 vCPUs, summing to 1.7 min.", "r²SCAN+rVV10 single point, 4 runs: from 37 s (12 atoms, 96 k-points) to 1.8 min (36 atoms, 12 k-points, cell with vacuum) on 4 vCPUs (Intel Xeon), summing to 4.1 min.", "r²SCAN+rVV10 single point with band energies, 3 runs (36 atoms, 16 k-points, bands at 16 k-points, cell with vacuum): 56 to 70 s each on 16 vCPUs (AMD EPYC), summing to 3.0 min.", "r²SCAN+rVV10 single point with band energies, 2 runs (12 atoms, bands at 1 k-point): 40 s (60 k-points) and 40 s (64 k-points) on 4 vCPUs (Intel Xeon).", "HSE06 single point with band energies, 2 runs (12 atoms, 60 k-points): 60 s (bands at 2 k-points) and 98 s (bands at 5 k-points) on 16 vCPUs (AMD EPYC).", "HSE06 single point (12 atoms, 60 k-points): 1.8 min on 16 vCPUs (AMD EPYC).", "HSE06 single point, 3 runs (24 atoms, 9 k-points, cell with vacuum): 96 to 98 s each on 16 vCPUs (AMD EPYC), summing to 4.9 min.", "r²SCAN+rVV10 relaxation in a fixed cell (36 atoms, 8 k-points, cell with vacuum, 7 steps): 4.0 min on 4 vCPUs (Intel Xeon 6975P-C).", "Together these used 9.6 vCPU-hours.", "These runs were for 6 cuts of its faces together."]}}